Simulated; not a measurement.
{"formula": "SrSnGe", "space_group": "P3m1", "property": "relaxed structure and formation energy", "method": {"name": "r²SCAN", "program": "dft", "known_error": "On alloys and other crystals with few anions or none in our tests, it missed measured formation enthalpies by 0.05 eV per atom and volumes by 1.5% on average. Its competing phases and elements may have used any of our builds. Put on one zero, their energies agreed within 0.13 meV per atom in nine of ten, but about one magnetic run in fifty ended in another state."}, "notes": ["A learned potential took the relaxation's first steps, and DFT finished it. No distortion of lower symmetry was looked for, except any that an order of spins or orbitals brings, so the crystal may be unstable against one.", "The values with spin–orbit coupling rest on a further run, with no atom moved. All the others leave it out.", "The hull is built from a list of measured and predicted phases of these elements, in the same method. Most of those were relaxed by a learned potential and then loosely by DFT, which in a few left the potential's cell as it was.", "The formation energy is relative to fcc Sr (ferromagnetic in r²SCAN, unlike the real metal; the moments lower that metal by about 8 meV per Sr atom), grey Sn and diamond Ge.", "Our list of phases has no other structure of this formula, so none was compared."], "caution": "Some of these results are doubtful; see the notes after them.", "structure": {"cell": {"a": 4.337, "c": 5.393}, "sites": [["Sr", "1a", 0, 0, 0], ["Sn", "1b", "1/3", "2/3", 0.4361], ["Ge", "1c", "2/3", "1/3", 0.6477]], "relaxed_in": "r²SCAN", "before_relaxation": {"source": "a guess, made by putting other elements into another crystal's structure, and relaxing or resizing it with learned potentials", "space_group": "P3m1", "cell": {"a": 4.341, "c": 5.372}, "sites": [["Sr", "1a", 0, 0, 0], ["Sn", "1b", "1/3", "2/3", 0.4395], ["Ge", "1c", "2/3", "1/3", 0.653]]}}, "values": {"formation_energy_eV_per_atom": -0.584, "energy_above_hull_meV_per_atom": 4, "cohesive_energy_eV_per_atom": 3.56, "band_gap_eV": 0.0, "states_at_fermi_level_per_eV_per_atom": 0.06, "unenhanced_sommerfeld_coefficient_mJ_per_K2_per_mol_of_atoms": 0.14, "density_g_per_cm3": 5.27, "volume_Å3_per_atom": 29.28, "magnetic_order": "none", "formation_energy_with_spin_orbit_eV_per_atom": -0.584, "band_gap_with_spin_orbit_eV": 0.0, "states_at_fermi_level_with_spin_orbit_per_eV_per_atom": 0.06, "dimensions_of_bonding": 3, "is_polar": true, "nearest_neighbours_Å": {"Sn–Ge": 2.75, "Sr–Ge": 3.14}, "neighbours": {"Sr": "3 Ge at 3.14 Å and 3 Sn at 3.44 Å [3 more Sn at 3.94 Å]", "Sn": "3 Ge at 2.75 Å and 3 Sr at 3.44 Å [3 more Sr at 3.94 Å]", "Ge": "3 Sn at 2.75 Å and 3 Sr at 3.14 Å"}, "lowest_mixture_of_other_formulas": [{"formula": "SrGe2", "space_group": "P-3m1", "share_of_atoms": 0.5, "formation_energy_eV_per_atom": -0.572, "structure_is_from": "the Materials Project"}, {"formula": "SrSn2", "space_group": "P6_3mc", "share_of_atoms": 0.5, "formation_energy_eV_per_atom": -0.604, "structure_is_by_analogy": true}], "energy_above_that_mixture_meV_per_atom": 4}, "notes_on_the_results": {"notes": ["The states at the Fermi level are averaged over about 0.1 eV. Its bands overlap so little that this average may be what gives it most of them, so they and the Sommerfeld coefficient are only rough.", "The relaxed crystal is itself among the listed phases, one built by analogy with a form of BaSnGe.", "No moments survive from a start with parallel spins.", "It has no gap, as the valence and conduction bands overlap, by at least 0.12 eV.", "With spin–orbit coupling it has no gap, as the valence and conduction bands overlap by at least 0.15 eV. Without it there is none, as they overlap by at least 0.12 eV. The two overlaps come from different k-points, so a change in them needn't all be the coupling's.", "Its bands, in r²SCAN, touch or overlap only slightly, and that functional can close a real gap."]}, "run_times": {"relaxation_and_ground_state": ["The learned potential PET-MAD, first guess at the structure, which DFT may not use (3 atoms): 17 s on 4 vCPUs (AMD EPYC).", "r²SCAN single point, 4 runs (3 atoms): from 5 s (144 k-points, light settings) to 7 s (144 k-points, spin-polarised, light settings) on 4 vCPUs (AMD EPYC), summing to 25 s.", "r²SCAN relaxation (3 atoms, 288 k-points, 5 steps): 11 s on 4 vCPUs (AMD EPYC).", "r²SCAN single point with band energies, 3 runs (3 atoms, 288 k-points): from 6 s (bands at 30 k-points) to 26 s (bands at 889 k-points) on 4 vCPUs (AMD EPYC), summing to 41 s.", "r²SCAN single point with density of states (3 atoms, 1,859 k-points): 18 s on 4 vCPUs (AMD EPYC).", "r²SCAN+SOC single point with density of states (3 atoms, 1,859 k-points): 16 s on 16 vCPUs (AMD EPYC).", "r²SCAN+SOC single point with band energies (3 atoms, 1,859 k-points, bands at 12 k-points): 13 s on 16 vCPUs (AMD EPYC).", "Together these used 15 vCPU-minutes."]}}